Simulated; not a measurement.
{"formula": "CePdF6", "space_group": "P-31c", "property": "orbital make-up of the electronic states", "method": {"name": "r²SCAN, with Löwdin's projections of the states", "program": "our DFT code", "known_error": "In our tests on 61 crystals, our DFT code and VASP agreed within 0.05 eV on a centre and 1 point on a share nine times in ten, but another choice of orbitals often changes a share by 10 to 60% of itself, and typically moves a centre by 0.1 eV, or by 0.3 for an early metal's d and 0.7 for a metal's p."}, "notes": ["Our DFT code projects the states on free atoms' orbitals, made orthogonal by Löwdin's method, and our own script averages over energy, so counts and shares are approximate.", "A shell's centre is the mean energy of the middle 80% of its filled states, over all its element's atoms, and its marks are the means around their 10% and 90% points. Its count includes its share of the bonds, so a formally empty shell has one too.", "What a shell has below the lowest energy that is counted, as in the 2s bands of N, O and F, is left out, so its count can be short.", "Energies are from the valence-band top, and states are counted down to −12 eV. A shell may have gaps between its marks, so its centre is a mean and needn't be a level. Weight in a distant band can pull a mark far out, and the centre too.", "The shares of the highest filled and the lowest empty state are means over any states that are degenerate with them. Those within 0.3 eV can differ, since a flatter band nearby can outweigh that state.", "The rest of the states lies in shells that aren't named, such as most elements' outer s, or in no orbital, as between the atoms. Most metals' empty p shells aren't projected on, so their neighbours' counts and shares take in part of that weight.", "The d shell of Ce is wide enough to take in part of the neighbours' states, so its weight in the filled states can be too high.", "These states are calculated without spin–orbit coupling, which would split Ce 4f.", "The remaining notes are on the crystal's structure and ground state.", "r²SCAN can choose the wrong magnetic order, or give one to a crystal that really has none."], "caution": "The crystal's structure or ground state is in some doubt; see the notes after the results.", "values": {"filled_shells": {"Ce 5d": {"electrons_per_atom": 1.1, "centre_eV": -4.2, "lower_mark_eV": -5.4, "upper_mark_eV": -2.4}, "Ce 4f": {"electrons_per_atom": 0.8, "centre_eV": -2.66, "lower_mark_eV": -4.2, "upper_mark_eV": -0.1}, "Pd 4d": {"electrons_per_atom": 8.2, "centre_eV": -1.53, "lower_mark_eV": -4.8, "upper_mark_eV": -0.2}, "F 2p": {"electrons_per_atom": 5.5, "centre_eV": -3.46, "lower_mark_eV": -4.8, "upper_mark_eV": -2.2}}, "shares_within_0.3_eV_of_the_valence_band_top_percent": {"Pd 4d": 54, "F 2p": 33, "Ce 4f": 7, "Ce 5d": 1, "the rest": 4}, "shares_within_0.3_eV_of_the_conduction_band_bottom_percent": {"Ce 4f": 96, "F 2p": 2, "Pd 4d": 1}, "shares_of_the_highest_filled_state_percent": {"Pd 4d": 50, "F 2p": 34, "Ce 4f": 12, "the rest": 4}, "shares_of_the_lowest_empty_state_percent": {"Ce 4f": 100}}, "structure": {"cell": {"a": 5.286, "c": 10.519}, "sites": [["Ce", "2b", 0, 0, 0], ["Pd", "2c", "1/3", "2/3", 0.25], ["F", "12i", 0.0206, 0.3403, 0.1239]], "relaxed_in": "r²SCAN", "starting_structure": "a calculated one from the Alexandria database"}, "ground_state": {"method": "r²SCAN", "program": "our DFT code", "energy_above_hull_meV_per_atom": 53, "magnetic_order": "antiferromagnetic", "kind_of_order_is_decided_in_this_method": false}, "notes_on_the_results": {"notes": ["The remaining notes are on the crystal's structure and ground state.", "The magnetic order is undecided, since the lowest states are too close to rank with confidence.", "The gap depends on the order: in r²SCAN and on the same k-points, another state, with a net moment of 2.0 μB per formula unit, has a gap that is 0.05 eV narrower.", "Without a U, the gap in r²SCAN of a compound with moments on an open d shell can be several times too narrow."]}, "run_times": {"this_property": ["Our DFT code, r²SCAN single point with density of states (32 atoms, 45 k-points, 396-point k-mesh for the density of states, spin-polarised): 4.3 min on 16 vCPUs (Intel Xeon)."]}}